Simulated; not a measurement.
{"formula": "K3Nb3O6(BO3)2", "space_group": "P-62m", "property": "surface energy and band edges", "of": {"face": "(2 0 -2 1)", "terminations": ["O (out of NbO5), with OB (out of KO3B) at 0.95 Å, Nb (out of KNb2O) at 1.37 Å, KO2 (out of KO3B) at 1.76 Å, NbO4 (out of NbO5) at 2.72 Å and KO3B at 3.67 Å beneath it as cut", "O (out of NbO5), with OB (out of KO3B) at 0.95 Å, KNbO (out of KNb2O) at 1.36 Å, KO2 (out of KO3B) at 1.76 Å, NbO4 (out of NbO5) at 2.72 Å and KO3B at 3.67 Å beneath it as cut"]}, "method": {"name": "r²SCAN on a slab", "program": "dft"}, "notes": ["The cut isn't flat, but goes round some atoms.", "The cut breaks 28.0 K–O (2.79 to 3.14 Å) and 7.3 Nb–O (1.96 to 2.04 Å) bonds per nm², for the two new faces together.", "The slab's two sides differ, so its energy and stress are their means, and any pair of numbers is in the order of the terminations.", "The slab is bare and stoichiometric. A learned potential (PET-OMat) chose its cut.", "The remaining notes are on the crystal's structure and ground state.", "A measured crystal that otherwise matches it is reported with a distortion to a lower symmetry, which the calculated one lacks.", "The gap in r²SCAN is typically 20 to 30% too narrow, by our tests."], "caution": "Some of these results are doubtful; see the notes after them.", "values": {"mean_surface_energy_J_per_m2": null, "ionisation_energy_eV": null, "electron_affinity_eV": null}, "structure": {"cell": {"a": 8.826, "c": 3.9}, "sites": [["K", "3f", 0.4048, 0, 0], ["Nb", "3g", 0.7539, 0, 0.5], ["B", "2d", "1/3", "2/3", 0.5], ["O", "3f", 0.736, 0, 0], ["O", "3g", 0.1786, 0, 0.5], ["O", "6k", 0.1891, 0.6861, 0.5]], "relaxed_in": "r²SCAN", "starting_structure": "a calculated one from the Materials Project", "slab": {"atoms": 120, "thickness_A": 16.4, "surface_cell": {"a": 8.83, "b": 11.78, "gamma": 68.0}}}, "ground_state": {"method": "r²SCAN", "program": "dft", "energy_above_hull_meV_per_atom": 0, "magnetic_order": "none"}, "notes_on_the_results": {"notes": ["As cut, the slab has an electric field inside, from a polar cut or from charge that passes between its sides, and it wasn't relaxed. Another termination of this face needn't have one. Such a field tilts a slab's levels, and makes its energy depend on its thickness. So its figures are unreliable, and none is given as a value."], "on_the_method": {"known_error": "None applies, since it gives no value."}}, "run_times": {"this_property": ["The learned potential PET-OMat, first guess at the structure, which DFT may not use (20 atoms): 12 s on 4 vCPUs (AMD EPYC).", "The learned potential PET-OMat, screening and relaxations of candidate slabs, 4 runs (at most 128 atoms): from 2.5 min (1 face) to 11 min (9 faces) on 16 vCPUs (AMD EPYC), summing to 24 min.", "r²SCAN single point, 17 runs: from 11 s (40 atoms, 42 k-points) to 6.5 min (120 atoms, 35 k-points, cell with vacuum) on 16 vCPUs, summing to 29 min.", "r²SCAN single point, 5 runs: from 10 s (20 atoms, 63 k-points) to 25 s (40 atoms, 8 k-points, cell with vacuum) on 4 vCPUs, summing to 72 s.", "r²SCAN relaxation in a fixed cell, 4 runs (cell with vacuum): from 25 s (40 atoms, 10 k-points, 9 steps) to 3.3 min (200 atoms, 2 k-points, 10 steps) on 16 vCPUs, summing to 6.7 min.", "r²SCAN single point with band energies, 2 runs (cell with vacuum): 62 s (60 atoms, 18 k-points, bands at 26 k-points) and 6.8 min (200 atoms, 6 k-points, bands at 14 k-points) on 16 vCPUs.", "r²SCAN single point with band energies (20 atoms, 54 k-points, bands at 1 k-point): 10 s on 4 vCPUs (AMD EPYC).", "HSE06 single point, 3 runs: from 22 s (20 atoms, 54 k-points) to 3.0 min (120 atoms, 2 k-points, cell with vacuum) on 16 vCPUs, summing to 4.9 min.", "Together these used 20 vCPU-hours.", "These runs were for 6 cuts of its faces together."]}}